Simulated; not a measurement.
{"material": "amorphous Ge₄₁Te₅₉", "family": "selector and phase-change alloys", "design": {"base": "Ge", "second": "Te", "second_percent": 59, "third": null, "third_percent": 0, "fourth": null, "fourth_percent": 0}, "nominal_atomic_percent": {"Ge": 41.0, "Te": 59.0}, "method": "One cell of this glass, which learned potentials quenched from the melt and DFT then relaxed. One cell's values scatter about the glass's. The melts were cooled under a load, which was chosen to bring six trial glasses near their measured densities. So fast a quench leaves more disorder than a real glass has, and the composition may really crystallise or unmix. VASP then calculated the cells in r²SCAN+rVV10 at one k-point, without spin. A cell counts as relaxed if no force is over 0.15 eV/Å. A learned potential proposes how the ions follow a strain or a field, and directions in which it slides are pinned. That can leave one cell's modulus a fifth too high. The moduli are Voigt's averages, an upper bound. Neighbours are counted within 0.4 Å of the sum of their covalent radii but not across four-membered rings, and their means are over the atoms. The mean bond length averages each kind of bond's median. The formation energy is from the elements' crystals and molecules, whose runs had their own cutoff and k-meshes, with no correction. The electrons' responses are plain r²SCAN's. The spectrum is of independent electrons on a finer mesh, with the empty bands raised by HSE06's shift. Tauc's line is fitted where α is 100,000 to 400,000 per cm. The index is at 1550 nm, from that spectrum alone. The index leaves out the defects' absorption, below the Tauc gap or under 0.25 eV in r²SCAN. A nearly gapless cell's index can be a fifth from the others'.", "check_against_measurements": {"summary": "Against measurements on chalcogenide films and glasses, this method's mean error, and its root-mean-square error in a change, were: density 3% low and 4% (32 cases, and 1 with no value); Young's modulus 14% low and 20% (32 cases); index 7% high and 11% (18 cases); dielectric constant κ 4% high and 24% (8 cases, and 2 with no value); Tauc gap 22% low and 29% (27 cases). Over amorphous materials of all sorts, they were 1% high and 2% for 50 bond lengths, and 1% high and 13% for 53 coordination numbers. Between like materials the Tauc gap did no better than predicting no change. There were too few cases to judge dielectric constant κ. No formation energy or thermal conductivity was compared.", "properties": {"density": {"bar": "met", "least_change_taken_as_resolved": "10%"}, "Young's modulus": {"bar": "missed, with an error in a change of 20%, against a bar of 13% and 44% for predicting no change", "least_change_taken_as_resolved": "22%"}, "refractive index": {"bar": "missed, with an error in a change of 11%, against a bar of 3.5% and 22% for predicting no change", "least_change_taken_as_resolved": "13%"}, "mean bond length": {"bar": "missed, with an error in a change of 2.7% among films, against a bar of 2% and 22% for predicting no change", "least_change_taken_as_resolved": "4%"}, "mean coordination number": {"bar": "missed, with an error in a change of 13% (15% among films), against a bar of 10% and 69% for predicting no change", "least_change_taken_as_resolved": "17%"}}, "failed": {"Tauc gap, between like materials": "an error in a change of 29%, against a bar of 9% and 24% for predicting no change"}}, "atoms_in_the_cell": {"Ge": 41, "Te": 59}, "density_g_per_cm3": 5.671, "youngs_modulus_gpa": 28.537, "mean_coordination": 2.96, "mean_bond_length_angstrom": 2.757, "formation_energy_ev_per_atom": 0.047, "bulk_modulus_gpa": 23.54, "shear_modulus_gpa": 10.993, "failures": [], "structure_from_the_learned_potential": {"cubic_cell_side_angstrom": 14.494, "positions_angstrom": {"Ge": [[13.108, 0.852, 9.36], [9.806, 4.922, 4.598], [9.904, 1.034, 4.291], [13.519, 13.731, 4.644], [13.403, 3.038, 4.391], [8.487, 3.705, 1.052], [3.585, 3.938, 12.27], [4.911, 5.619, 1.198], [7.633, 12.521, 3.384], [3.979, 9.846, 14.11], [1.477, 3.592, 1.17], [13.478, 4.979, 8.569], [2.489, 1.375, 4.524], [12.869, 10.279, 9.712], [11.626, 13.531, 12.896], [2.83, 10.817, 8.998], [5.442, 13.437, 4.267], [8.857, 7.735, 1.037], [7.084, 8.915, 6.093], [6.655, 6.238, 9.165], [0.378, 11.67, 1.054], [10.474, 11.088, 5.311], [0.781, 11.323, 11.973], [4.13, 13.093, 7.589], [6.502, 3.266, 4.473], [1.447, 7.256, 1.901], [4.471, 2.595, 10.146], [12.401, 9.633, 2.238], [4.604, 12.864, 11.369], [3.348, 7.615, 7.46], [4.662, 1.851, 1.121], [12.591, 5.56, 1.924], [10.296, 7.488, 7.675], [0.759, 1.233, 8.036], [5.844, 9.068, 2.593], [7.484, 11.781, 13.825], [7.403, 5.795, 12.416], [8.05, 0.365, 11.925], [3.161, 5.794, 9.218], [10.423, 11.125, 1.516], [11.008, 3.775, 11.767]], "Te": [[0.248, 1.375, 2.801], [7.021, 1.403, 9.671], [0.676, 3.551, 6.812], [9.28, 9.994, 7.503], [7.183, 1.458, 2.619], [8.786, 2.771, 6.015], [5.311, 11.383, 1.42], [3.124, 8.464, 3.571], [9.693, 5.745, 13.852], [2.75, 0.624, 9.698], [13.261, 6.03, 13.98], [13.888, 9.832, 4.397], [11.052, 7.452, 2.898], [8.888, 13.292, 5.649], [1.518, 9.388, 7.202], [13.439, 3.211, 13.045], [1.455, 11.656, 3.445], [3.389, 14.049, 2.695], [14.443, 9.038, 0.475], [5.16, 0.768, 6.148], [3.822, 6.299, 5.247], [6.067, 7.922, 0.129], [4.905, 11.261, 5.599], [8.185, 6.338, 6.705], [0.153, 5.63, 3.547], [8.161, 4.144, 10.378], [0.507, 12.183, 9.546], [12.368, 6.562, 6.473], [3.613, 3.589, 2.965], [6.318, 12.973, 9.243], [5.929, 14.301, 13.335], [9.028, 13.476, 1.322], [12.154, 1.203, 5.913], [5.582, 10.436, 12.019], [11.581, 2.967, 9.128], [10.746, 7.186, 10.214], [9.085, 12.537, 11.51], [8.45, 9.864, 3.245], [6.029, 3.785, 14.034], [11.244, 3.358, 2.436], [2.549, 6.053, 14.318], [4.676, 6.552, 11.225], [1.238, 13.866, 6.235], [1.382, 4.482, 10.621], [12.728, 10.905, 12.419], [12.641, 13.079, 1.072], [12.645, 11.893, 6.72], [14.237, 8.018, 10.462], [4.716, 4.085, 7.924], [8.2, 8.098, 10.798], [2.128, 12.577, 13.805], [2.127, 9.114, 11.323], [2.458, 1.852, 13.772], [7.549, 5.481, 3.051], [11.405, 13.428, 8.785], [5.455, 8.868, 8.367], [9.705, 9.76, 13.853], [9.859, 1.719, 13.228], [13.803, 0.499, 11.868]]}}, "structure_relaxed_by_dft": {"cubic_cell_side_angstrom": 14.544, "positions_angstrom": {"Ge": [[13.156, 0.826, 9.305], [9.937, 4.986, 4.725], [10.002, 1.046, 4.254], [13.55, 13.746, 4.549], [13.421, 3.149, 4.478], [8.525, 3.754, 1.266], [3.722, 3.829, 12.431], [4.956, 5.786, 1.298], [7.522, 12.747, 3.364], [3.524, 10.222, 14.154], [1.512, 3.689, 1.217], [13.738, 4.999, 8.636], [2.392, 1.482, 4.495], [12.904, 10.123, 9.55], [11.745, 13.48, 12.557], [2.861, 10.694, 9.005], [5.26, 13.395, 4.342], [8.9, 7.852, 1.026], [7.042, 8.799, 6.205], [6.734, 6.199, 9.36], [0.206, 11.648, 1.036], [10.423, 10.993, 5.216], [0.673, 11.296, 11.801], [4.088, 13.23, 7.665], [6.58, 3.386, 4.807], [1.612, 7.421, 1.821], [4.547, 2.473, 10.29], [12.477, 9.772, 2.235], [4.543, 12.973, 11.343], [3.429, 7.474, 7.593], [4.736, 1.745, 1.264], [12.622, 5.655, 1.985], [10.413, 7.629, 7.828], [0.754, 1.237, 7.992], [5.746, 9.388, 2.236], [7.448, 11.834, 13.851], [7.426, 5.657, 12.592], [8.129, 0.295, 11.928], [3.259, 5.686, 9.371], [10.552, 11.549, 1.674], [11.143, 3.783, 11.808]], "Te": [[0.199, 1.507, 2.744], [7.1, 1.318, 9.654], [0.774, 3.586, 6.784], [9.219, 10.05, 7.521], [7.182, 1.634, 2.895], [8.984, 2.781, 6.089], [5.092, 11.708, 1.271], [3.661, 8.099, 3.52], [9.717, 5.782, 13.968], [2.764, 0.549, 9.656], [13.239, 6.03, 14.032], [14.035, 9.717, 4.428], [11.068, 7.613, 2.914], [8.95, 13.286, 5.563], [1.601, 9.219, 7.189], [13.567, 3.17, 13.063], [1.387, 11.584, 3.449], [3.309, 14.187, 2.708], [14.386, 8.989, 0.377], [5.125, 0.76, 6.14], [4.083, 6.059, 5.539], [6.148, 8.062, 0.009], [4.696, 11.233, 5.632], [8.328, 6.323, 6.932], [0.257, 5.769, 3.463], [8.241, 4.1, 10.55], [0.47, 12.102, 9.322], [12.507, 6.777, 6.599], [3.679, 3.668, 2.913], [6.316, 12.983, 9.263], [5.933, 14.335, 13.308], [8.744, 13.652, 1.161], [12.231, 1.159, 5.919], [5.265, 10.514, 12.091], [11.739, 3.04, 9.188], [10.746, 7.457, 10.434], [9.032, 12.428, 11.527], [8.06, 10.073, 3.363], [6.079, 3.815, 14.166], [11.231, 3.434, 2.541], [2.668, 6.108, 14.314], [4.768, 6.558, 11.397], [1.222, 13.963, 6.129], [1.474, 4.318, 10.678], [12.704, 10.743, 12.256], [12.554, 13.28, 0.719], [12.66, 11.831, 6.553], [14.324, 7.881, 10.352], [4.888, 4.018, 8.107], [8.12, 8.087, 10.98], [1.964, 12.599, 13.743], [2.098, 9.061, 11.33], [2.539, 1.897, 13.885], [7.646, 5.553, 3.202], [11.448, 13.4, 8.791], [5.474, 8.829, 8.538], [9.857, 9.967, 14.125], [10.031, 1.608, 13.147], [14.015, 0.499, 11.801]]}}, "run_times": ["melt and quench on a learned NEP in LAMMPS, and an anneal on PET-MAD-S 1.6, 6 runs (100 atoms): 1,029 to 1,489 s each on 4 vCPUs (AMD EPYC).", "r²SCAN+rVV10 relaxation in VASP, 5 runs (100 atoms): 427 to 947 s each on 16 vCPUs (AMD EPYC).", "r²SCAN response to a field in VASP, 2 runs (100 atoms): 2,420 to 4,039 s each on 16 vCPUs (AMD EPYC, Intel Xeon).", "r²SCAN+rVV10 force constants in VASP, 2 runs (100 atoms): 514 to 825 s each on 16 vCPUs (AMD EPYC).", "r²SCAN+rVV10 elastic constants in VASP, 5 runs (100 atoms): 837 to 1,385 s each on 16 vCPUs (AMD EPYC, Intel Xeon).", "HSE06 levels in VASP, 3 runs (100 atoms): 156 to 191 s each on 16 vCPUs (AMD EPYC, Intel Xeon).", "r²SCAN optical spectrum in VASP, 3 runs (100 atoms): 464 to 550 s each on 16 vCPUs (AMD EPYC, Intel Xeon).", "r²SCAN response to a field in VASP, with no result: 56 s on 16 vCPUs (Intel Xeon)."]}